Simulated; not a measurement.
{"formula": "ScMg3Pt4", "space_group": "Pmma", "property": "electric field gradients and quadrupole couplings", "method": {"name": "r²SCAN", "program": "dft", "known_error": "These runs use's own PAW data, which differ from the ground state's."}, "notes": ["The gradients are for atoms at rest. Vzz is the tensor's principal value of largest size. A coupling is the size of eQVzz/h, for the isotope's tabulated quadrupole moment Q (Stone, IAEA, INDC(NDS)-0833, 2021). A site's number counts its element's sites in the structure's order.", "Spin–orbit coupling is left out, which can move the gradients at and beside Pt. In our tests it moved some heavy elements' by next to nothing, and Bi's in Bi₂Se₃ by over half."], "caution": "Some of these results are doubtful; see the notes after them.", "values": {"sites": {"Sc": {"Vzz_1e21_V_per_m2": 1.51, "asymmetry": 0.58, "isotope": "45Sc", "quadrupole_coupling_size_MHz": 8.05, "highest_NQR_line_MHz": 1.67}, "Mg1": {"Vzz_1e21_V_per_m2": 0.56, "asymmetry": 0.56, "isotope": "25Mg", "quadrupole_coupling_size_MHz": 2.7, "highest_NQR_line_MHz": 0.768}, "Mg2": {"Vzz_1e21_V_per_m2": 0.55, "asymmetry": 0.07, "isotope": "25Mg", "quadrupole_coupling_size_MHz": 2.63, "highest_NQR_line_MHz": 0.788}, "Mg3": {"Vzz_1e21_V_per_m2": 0.5, "asymmetry": 0.06, "isotope": "25Mg", "quadrupole_coupling_size_MHz": 2.42, "highest_NQR_line_MHz": 0.726}, "Pt1": {"Vzz_1e21_V_per_m2": 14.1, "asymmetry": 0.85, "Vzz_axis": "at 36° to its shortest bond (to Mg)"}, "Pt2": {"Vzz_1e21_V_per_m2": -11.6, "asymmetry": 0.76, "Vzz_axis": "along b (towards a neighbouring Pt)"}}}, "structure": {"cell": {"a": 9.257, "b": 5.979, "c": 4.647}, "sites": [["Sc", "2a", 0, 0, 0], ["Mg", "2b", 0, 0.5, 0], ["Mg", "2e", 0.25, 0, 0.4681], ["Mg", "2f", 0.25, 0.5, 0.4617], ["Pt", "4h", 0, 0.2535, 0.5], ["Pt", "4k", 0.25, 0.2541, 0.9592]], "relaxed_in": "r²SCAN", "starting_structure": "a calculated one from the Alexandria database"}, "ground_state": {"method": "r²SCAN", "program": "dft", "energy_above_hull_meV_per_atom": 7, "magnetic_order": "none"}, "notes_on_the_results": {"notes": ["At Pt2, a coarser mesh of k-points changes the gradient by 6%.", "By Löwdin's projections in the DFT code, Pt1's d orbitals hold 9.31 electrons, and dxy + dx²−y² − (dxz + dyz)/2 − dz² is +0.01, with z along the axis of Vzz; Pt2's d orbitals hold 9.30 electrons, and dxy + dx²−y² − (dxz + dyz)/2 − dz² is +0.07, with z along the axis of Vzz. These counts move charge from anions to cations, so they compare only between sites with like neighbours, and to about 0.03 electron. A positive imbalance makes Vzz more positive, but uneven p orbitals, which aren't counted, often outweigh it.", "The gradient at Pt1 and Pt2 is what is left of large parts that cancel.", "At Sc, Mg1, Mg2 and Mg3, a coarser mesh of k-points may change the gradient by up to a quarter, or by 0.04 × 10²¹ V/m² where it is small.", "We haven't compared a gradient at Pt1 and Pt2 with measurement, so the known error doesn't cover it.", "Where the asymmetry is near 1, Vzz's sign and axis say little."]}, "run_times": {"this_property": ["r²SCAN single point with electric field gradients (16 atoms, 700 k-points): 2.7 min on 4 vCPUs (Intel Xeon).", "r²SCAN single point with electric field gradients on a coarser k-mesh as a check (16 atoms, 336 k-points): 61 s on 4 vCPUs (Intel Xeon).", "r²SCAN single point (16 atoms, 336 k-points): 18 s on 16 vCPUs (AMD EPYC).", "Together these used 20 vCPU-minutes."]}}